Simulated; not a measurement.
{"formula": "LaRh0.5Pt0.5", "space_group": "Cmcm", "property": "random alloy", "of": {"alloy": "LaRh1-xPtx", "x": 0.5}, "method": {"name": "r²SCAN on a special quasirandom cell of 60 atoms, at 0 K and without the entropy of mixing", "program": "The DFT code, and icet 4.0 for the arrangement", "known_error": "We have no test on such alloys, and in our tests on eight alloys of two metals, the mixing energy missed the measured or fitted one by 17 meV per atom on average, and by 48 in Cu–Au."}, "notes": ["Neither end member was found to have moments, and the cell was calculated without spin.", "The distances are means over each shared site's 9 nearest atoms.", "The formation energy is relative to double hcp La, fcc Rh and fcc Pt."], "values": {"mixing_energy_meV_per_atom": -9.1, "interaction_parameter_eV_per_shared_site": -0.073, "formation_energy_eV_per_atom": -1.03, "density_g_per_cm3": 9.77, "volume_Å3_per_atom": 24.47, "volume_above_vegards_law_percent": 0.0, "mean_nearest_neighbour_distances_Å": {"La–Rh": 3.06, "La–Pt": 3.1, "Rh–Rh": 3.02, "Rh–Pt": 2.99, "Pt–Pt": 2.98}}, "structure": {"cell": {"a": 3.988, "b": 11.235, "c": 4.369}, "sites": [["La", "4c", 0, 0.1366, 0.25], [{"Rh": 0.5, "Pt": 0.5}, "4c", 0, 0.4088, 0.25]], "relaxed_in": "r²SCAN", "starting_structure": "one between the relaxed LaRh and LaPt, both begun in the structure of LaRh, which is a calculated one from the Materials Project"}, "ground_state": {"method": "r²SCAN", "program": "dft", "energy_above_hull_meV_per_atom": 12}, "notes_on_the_results": {"notes": ["Among measured and predicted phases the hull is of LaRh (P6_3/mmc) and LaPt (Cmcm), and lies 21 meV per atom below the end members in this structure, from which the mixing energy is taken.", "The mixing energy takes the end members on the cell's own k-points, and would be −9.1 meV per atom with them on their usual meshes. In our tests on small cells of metals, the k-points left errors of up to 4 meV per atom in the mixing energy.", "The structure is the supercell's average, in LaRh's symmetry, and the atoms lie up to 0.12 Å from its sites. A learned potential took the relaxation's first steps, and DFT finished it.", "Another structure of this formula, one from Alexandria in space group Amm2, lies 5 meV per atom below the crystal. That structure has a formation energy of −1.035 eV per atom and 24.4 Å³ per atom, and is listed with 4 atoms in its primitive cell. On its own mesh of k-points, that structure's gap is zero in r²SCAN."]}, "run_times": {"this_property": ["r²SCAN single point, 4 runs (4 atoms): from 5 s (324 k-points, light settings) to 10 s (324 k-points, spin-polarised, light settings) on 4 vCPUs (AMD EPYC), summing to 32 s.", "r²SCAN relaxation (4 atoms, 400 k-points, 7 steps): 17 s on 4 vCPUs (AMD EPYC).", "r²SCAN relaxation (4 atoms, 2,304 k-points, 6 steps): 17 s on 16 vCPUs (AMD EPYC).", "r²SCAN single point with band energies (4 atoms, 480 k-points, bands at 358 k-points): 16 s on 4 vCPUs (AMD EPYC).", "The learned potential PET-MAD, first guess at the structure, which DFT may not use (4 atoms): 11 s on 4 vCPUs (AMD EPYC).", "r²SCAN single point, 12 runs: from 7 s (4 atoms, 384 k-points, light settings) to 47 s (4 atoms, 1,200 k-points) on 4 vCPUs, summing to 3.5 min.", "r²SCAN single point, 3 runs: from 12 s (8 atoms, 192 k-points, spin-polarised, light settings) to 5.4 min (60 atoms, 80 k-points) on 16 vCPUs (AMD EPYC), summing to 5.8 min.", "r²SCAN relaxation, 3 runs (4 atoms, 5 steps): from 11 s (144 k-points) to 15 s (420 k-points) on 4 vCPUs (AMD EPYC), summing to 38 s.", "r²SCAN relaxation, 2 runs: 19 s (4 atoms, 2,112 k-points, 6 steps) and 5.7 min (60 atoms, 36 k-points, 4 steps) on 16 vCPUs (AMD EPYC).", "r²SCAN single point with band energies (4 atoms, 480 k-points, bands at 358 k-points): 17 s on 4 vCPUs (AMD EPYC).", "The learned potential PET-MAD, relaxations of the shaken end members, with the choice of their supercell (60 atoms): 58 s on 4 vCPUs (AMD EPYC).", "icet and the learned potential PET-MAD, search for a special quasirandom structure, and its relaxation to start DFT from (60 atoms): 56 s on 4 vCPUs (AMD EPYC).", "Together these used 3.7 vCPU-hours.", "Its runs, timed or not, include those on its pure end members."]}}